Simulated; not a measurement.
{"formula": "MgTi2Ir2CuAl2", "space_group": "P-4m2", "property": "orbital make-up of the electronic states", "method": {"name": "r²SCAN, with Löwdin's projections of the states", "program": "our DFT code", "known_error": "In our tests on 61 crystals, our DFT code and VASP agreed within 0.05 eV on a centre and 1 point on a share nine times in ten, but another choice of orbitals often changes a share by 10 to 60% of itself, and typically moves a centre by 0.1 eV, or by 0.3 for an early metal's d and 0.7 for a metal's p."}, "notes": ["Our DFT code projects the states on free atoms' orbitals, made orthogonal by Löwdin's method, and our own script averages over energy, so counts and shares are approximate.", "A shell's centre is the mean energy of the middle 80% of its filled states, over all its element's atoms, and its marks are the means around their 10% and 90% points. Its count includes its share of the bonds, so a formally empty shell has one too.", "Energies are from the Fermi level, and states are counted down to −12 eV, or −17 for Ti 3d and Al 3p. A shell may have gaps between its marks, so its centre is a mean and needn't be a level. Weight in a distant band can pull a mark far out, and the centre too.", "Densities of states are of both spins, and are converged to about 5%, except beside narrow peaks and in dips. Those at the Fermi level are averaged over about 0.1 eV, so beside a steep edge they take in its tail.", "The rest of the states lies in shells that aren't named, such as most elements' outer s, or in no orbital, as between the atoms. Most metals' empty p shells aren't projected on, so their neighbours' counts and shares take in part of that weight.", "These states are calculated without spin–orbit coupling, which would split Ir 5d."], "values": {"filled_shells": {"Ti 3d": {"electrons_per_atom": 3.0, "centre_eV": -2.08, "lower_mark_eV": -5.0, "upper_mark_eV": -0.2}, "Ir 5d": {"electrons_per_atom": 8.1, "centre_eV": -3.21, "lower_mark_eV": -4.9, "upper_mark_eV": -1.6}, "Cu 3d": {"electrons_per_atom": 9.7, "centre_eV": -3.35, "lower_mark_eV": -4.4, "upper_mark_eV": -2.1}, "Al 3p": {"electrons_per_atom": 2.8, "centre_eV": -3.41, "lower_mark_eV": -6.2, "upper_mark_eV": -0.5}}, "states_at_the_fermi_level_per_eV_per_atom": 0.51, "mean_states_per_eV_per_atom_in_ranges_from_the_fermi_level": {"−1.5 to 0 eV": 0.59, "−0.3 to 0 eV": 0.67, "0 to 0.3 eV": 0.38, "0 to 1.5 eV": 0.39}, "shares_at_the_fermi_level_percent": {"Ti 3d": 49, "Al 3p": 18, "Ir 5d": 16, "Cu 3d": 9, "the rest": 8}, "states_at_the_fermi_level_per_eV_per_atom_of_its_element": {"Ti 3d": 1.01, "Ir 5d": 0.32, "Cu 3d": 0.36, "Al 3p": 0.36}}, "structure": {"cell": {"a": 4.337, "c": 6.159}, "sites": [["Mg", "1a", 0, 0, 0], ["Ti", "2g", 0, 0.5, 0.257], ["Ir", "1b", 0.5, 0.5, 0], ["Ir", "1d", 0, 0, 0.5], ["Cu", "1c", 0.5, 0.5, 0.5], ["Al", "2g", 0, 0.5, 0.7398]], "relaxed_in": "r²SCAN", "starting_structure": "a calculated one from the Open Quantum Materials Database"}, "ground_state": {"method": "r²SCAN", "program": "our DFT code", "energy_above_hull_meV_per_atom": 43, "magnetic_order": "none"}, "notes_on_the_results": {"notes": ["Within 1.5 eV of the Fermi level the density of states, per eV and atom and averaged over about 0.1 eV, is highest (1.27) at the upper end of that range. Unaveraged, it is under 0.002, as in a gap or a very light band, from about +0.44 to +0.89 eV."]}, "run_times": {"this_property": ["Our DFT code, r²SCAN single point with density of states (8 atoms, 384 k-points, 2,475-point k-mesh for the density of states): 62 s on 4 vCPUs (AMD EPYC)."]}}